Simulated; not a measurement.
{"formula": "Gd3MnAlS7", "space_group": "P6_3", "property": "effective masses", "method": {"name": "r²SCAN without spin–orbit coupling or phonons, as the bare bands' conductivity masses, averaged over each edge's carriers at 300 K", "program": "The DFT code and BoltzTraP2 26.3.1", "known_error": "We have no test on magnets or on bands as narrow as its electrons' and holes', whose masses depend strongly on the functional, and whose real carriers often hop as small polarons."}, "notes": ["A carrier's mass is the harmonic mean over directions.", "The distance to the next band is the least at one k-point, among the states within 0.1 eV of the edge.", "Spin–orbit coupling on its heavy atoms can change the masses markedly.", "The moments are held in their order, which a real crystal may have lost at 300 K. Another order, even of nearly the same energy, can halve or double a heavy mass.", "Values are capped at 50 mₑ. A heavier mass is only rough, and the interpolation's noise can make it far too light.", "The remaining notes are on the crystal's structure and ground state.", "r²SCAN can choose the wrong magnetic order, or give one to a crystal that really has none."], "caution": "The crystal's structure or ground state is in some doubt; see the notes after the results.", "structure": {"cell": {"a": 9.764, "c": 6.155}, "sites": [["Gd", "6c", 0.1512, 0.3791, 0], ["Mn", "2a", 0, 0, 0.3169], ["Al", "2b", "1/3", "2/3", 0.423], ["S", "2b", "1/3", "2/3", 0.7856], ["S", "6c", 0.1016, 0.2407, 0.582], ["S", "6c", 0.0941, 0.5732, 0.27]], "relaxed_in": "r²SCAN", "starting_structure": "a calculated one from the Materials Project"}, "values": {"electron_mass_mₑ": 5.9, "electron_masses_by_direction_mₑ": {"in the ab plane": "over 50", "along c": 2.1}, "electron_density_of_states_mass_mₑ": 8.7, "effective_density_of_conduction_states_at_300_K_per_cm3": 6.5e+20, "distance_to_the_next_conduction_band_of_its_spin_eV": 0.0, "hole_mass_mₑ": 4.9, "hole_masses_by_direction_mₑ": {"in the ab plane": 7.0, "along c": 3.0}, "hole_density_of_states_mass_mₑ": 5.7, "effective_density_of_valence_states_at_300_K_per_cm3": 3.4e+20, "distance_to_the_next_valence_band_of_its_spin_eV": 0.0}, "ground_state": {"method": "r²SCAN", "program": "dft", "energy_above_hull_meV_per_atom": 2, "magnetic_order": "antiferromagnetic"}, "notes_on_the_results": {"notes": ["Electrons: 60 mₑ in the ab plane and 2.09 along c, with a harmonic mean of 5.86. Their density-of-states mass, with all bands and valleys, is 8.74 mₑ. At the edge's own wavevector, the next band of its spin lies 0.04 eV higher. Among the states within 0.1 eV of the edge, that vertical distance falls to zero.", "The magnetic cell is twice as large as the crystal's primitive cell. That folds the bands, so the next band can be the same one, brought from another wavevector.", "The remaining notes are on the crystal's structure and ground state.", "Without a U, the gap in r²SCAN of a compound with moments on an open d shell can be several times too narrow."]}, "run_times": {"this_property": ["r²SCAN single point with band energies, 10 runs (48 atoms, 48 k-points, spin-polarised): from 68 s (bands at 2 k-points) to 11 min (bands at 160 k-points) on 16 vCPUs (AMD EPYC), summing to 70 min.", "BoltzTraP2, band interpolation and Boltzmann transport (48 atoms, 92 bands, 439 irreducible k-points): 25 s on 4 vCPUs (AMD EPYC).", "Together these used 19 vCPU-hours."]}}